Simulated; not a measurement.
{"series": "Scattering at one chosen face of each conductor, with one adsorbed Ir in the cell", "what_changes": "the conductor, and with it the face", "about": "These values are gathered from the members' own records, and the series may have further members that aren't given here. A pair of members is compared in the methods that have both. The methods disagree on it if two put it in opposite orders, each by more than any stated margin, and it's otherwise too close to tell if one is within that margin. Signs are counted likewise. A percentage is null where the mean size is within the margin. Agreement between methods doesn't show that they're right.", "quantities": [{"quantity": "the defect's cross-section, in Å²", "methods_and_checks": ["Plane-wave PAW DFT in the DFT code gave the probabilities with which the face reflects each Bloch state at the Fermi level of a half-infinite crystal into each other one. Boltzmann's equation then gave what that costs a current along the face, with the crystal's own band velocities and one mean free path for all states. Nothing is fitted. Structures were relaxed in r²SCAN (with rVV10 under a sheet), in cells about 1 nm wide, but for steps and ordered layers. A learned potential first relaxed any defects and roughness, and annealed or melted any cover that was laid at random, which may have ordered. All methods share those structures. Faces and their endings were chosen by their geometry, and not by their energies. drift_lost is 0 for a face that keeps every electron's velocity along it, and 1 for a diffuse one, and it passes 1 where electrons are turned back. One minus it is the specularity that gives a thick film the same resistivity under Fuchs' boundary condition on this crystal's own Fermi surface. That isn't the one that the free-electron formula would fit, nor the share that keeps its wavevector. The added resistivity times the thickness is for one such face on a film that is much thicker than the mean free path, and doesn't depend on that path. Both are means over the current's directions in the face, unless one is named. A point defect's cross-section is the rise in drift_lost over the flat bare face's, times the area for each defect. The atoms are frozen. Left out are roughness on scales beyond the cell, any conduction by surface states or by a covering layer itself, collisions while an electron lingers at the face, and a thin film's own quantised bands. This method missed its lab check. The main method differed from 14 measured rises in resistivity of thin single-crystal films, of 6 elemental metals, by a factor of 1.8 on average (all too low), with a guessed roughness or cover and the other face diffuse. In the one magnet it was over fourfold too low. It differed from 12 measured effects of covering or roughening a face by a factor of 2.0 on average, and on differences between one metal's covers did hardly better than predicting none. Nearly all of those measurements are from one laboratory. No compound has a firm check. Earlier calculations of scattering at faces missed too. For adsorbates in eight small cells, a cutoff of 570 eV, a thicker slab and a denser self-consistent mesh each moved drift_lost by at most 1.5%, four times the summed k-points by at most 3% (but one bare face's by 7%), and a deeper and finer relaxation by at most 6%. Cells 1.5 times as wide moved it by at most 3% for four rough faces and by +13% for an oxidised one, and raised four lone adsorbates' cross-sections by 0 to 23%. A smearing of 0.2 eV can itself change a face's reflections. Quantum wave packets, in tight-binding models fitted to DFT, were run on wide unrelaxed films 4 to 10 nm thick, with a lifetime of 15 fs. Their rise over the bulk's resistivity was the following multiple of this model's for the same finite film: 1.07 to 1.4 for rough Cu(111) and Cu(100), 1.4 to 1.6 for rough Rh(111), 1.6 to 2.4 for rough Mo(100), 0.8 to 0.9 for flat Cu(111), 1.2 to 1.3 for flat Rh(111), and 1.6 to 1.9 for flat Mo(100). On flat Cu(100) they gave a rise of 2 to 4%, where this model gives under 0.5%."], "members": [{"member": "Ir(111)", "note": "It has one in each 102 Å².", "r²SCAN": 23.0, "PBEsol": 20.8, "LAK": 25.4, "PBEsol+SOC": 22.9}, {"member": "IrAl(110)", "note": "It has one in each 101 Å². Its own record has a doubt."}]}, {"quantity": "the rise in resistivity times thickness for one defect on each nm², in µΩ cm nm", "methods_and_checks": ["Plane-wave PAW DFT in the DFT code gave the probabilities with which the face reflects each Bloch state at the Fermi level of a half-infinite crystal into each other one. Boltzmann's equation then gave what that costs a current along the face, with the crystal's own band velocities and one mean free path for all states. Nothing is fitted. Structures were relaxed in r²SCAN (with rVV10 under a sheet), in cells about 1 nm wide, but for steps and ordered layers. A learned potential first relaxed any defects and roughness, and annealed or melted any cover that was laid at random, which may have ordered. All methods share those structures. Faces and their endings were chosen by their geometry, and not by their energies. drift_lost is 0 for a face that keeps every electron's velocity along it, and 1 for a diffuse one, and it passes 1 where electrons are turned back. One minus it is the specularity that gives a thick film the same resistivity under Fuchs' boundary condition on this crystal's own Fermi surface. That isn't the one that the free-electron formula would fit, nor the share that keeps its wavevector. The added resistivity times the thickness is for one such face on a film that is much thicker than the mean free path, and doesn't depend on that path. Both are means over the current's directions in the face, unless one is named. A point defect's cross-section is the rise in drift_lost over the flat bare face's, times the area for each defect. The atoms are frozen. Left out are roughness on scales beyond the cell, any conduction by surface states or by a covering layer itself, collisions while an electron lingers at the face, and a thin film's own quantised bands. This method missed its lab check. The main method differed from 14 measured rises in resistivity of thin single-crystal films, of 6 elemental metals, by a factor of 1.8 on average (all too low), with a guessed roughness or cover and the other face diffuse. In the one magnet it was over fourfold too low. It differed from 12 measured effects of covering or roughening a face by a factor of 2.0 on average, and on differences between one metal's covers did hardly better than predicting none. Nearly all of those measurements are from one laboratory. No compound has a firm check. Earlier calculations of scattering at faces missed too. For adsorbates in eight small cells, a cutoff of 570 eV, a thicker slab and a denser self-consistent mesh each moved drift_lost by at most 1.5%, four times the summed k-points by at most 3% (but one bare face's by 7%), and a deeper and finer relaxation by at most 6%. Cells 1.5 times as wide moved it by at most 3% for four rough faces and by +13% for an oxidised one, and raised four lone adsorbates' cross-sections by 0 to 23%. A smearing of 0.2 eV can itself change a face's reflections. Quantum wave packets, in tight-binding models fitted to DFT, were run on wide unrelaxed films 4 to 10 nm thick, with a lifetime of 15 fs. Their rise over the bulk's resistivity was the following multiple of this model's for the same finite film: 1.07 to 1.4 for rough Cu(111) and Cu(100), 1.4 to 1.6 for rough Rh(111), 1.6 to 2.4 for rough Mo(100), 0.8 to 0.9 for flat Cu(111), 1.2 to 1.3 for flat Rh(111), and 1.6 to 1.9 for flat Mo(100). On flat Cu(100) they gave a rise of 2 to 4%, where this model gives under 0.5%."], "members": [{"member": "Ir(111)", "note": "It has one in each 102 Å².", "r²SCAN": 1.35, "PBEsol": 1.22, "LAK": 1.5, "PBEsol+SOC": 1.43}, {"member": "IrAl(110)", "note": "It has one in each 101 Å². Its own record has a doubt."}]}]}